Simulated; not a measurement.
{"material": "LiC6", "structure_type": "space group P6/mmm", "space_group": "P6/mmm (191)", "method": "Plane-wave PAW DFT, on a perfect, fully ordered crystal. r²SCAN, PBEsol and RPBE each relaxed it at 0 K within its space group, and searched its primitive cell for a lower electronic or magnetic state. Each keeps its own lattice. The main method is r²SCAN, whose lattice and moments any further method takes, with no such search. Spin–orbit coupling is left out unless it's named. The linearised Boltzmann equation was solved with harmonic phonons and their couplings from density-functional perturbation theory. It leaves out thermal expansion, anharmonicity, defects, and scattering by other electrons or by spins. A mean resistivity is that of the mean conductivity. A mean free path is the Fermi surface's ρλ over the resistivity, unless it's weighted by the current.", "lab_check": "This method missed its lab check. At room temperature the main method differed from the measured phonon-limited resistivities of 10 compounds by a factor of 1.6 on average (7 too low). Studies of one compound can differ by 70%. It differed from 16 less certain values, most of which include defects' resistance, by a factor of 1.9 on average (15 too low).", "conventional_cell_by_method": {"r²SCAN": {"a_A": 4.3052, "c_A": 3.6817}, "PBEsol": {"a_A": 4.3095, "c_A": 3.6602}, "RPBE": {"a_A": 4.3426, "c_A": 3.8658}}, "primitive_cell_in_r²SCAN": {"vectors_A": [[4.3052, 0.0, 0.0], [-2.1526, 3.7285, 0.0], [0.0, 0.0, 3.6817]], "fractional_sites": [["Li", 0.0, 0.0, 0.0], ["C", 0.3336, 0.0, 0.5], ["C", 0.0, 0.3336, 0.5], ["C", 0.6664, 0.6664, 0.5], ["C", 0.6664, 0.0, 0.5], ["C", 0.0, 0.6664, 0.5], ["C", 0.3336, 0.3336, 0.5]]}, "by_method": {"r²SCAN": {"resistivity_uohm_cm": {"295 K": {"along a": 2.25, "along c": 17.6, "mean": 3.17}, "373 K": {"along a": 3.63, "along c": 27.5, "mean": 5.11}, "673 K": {"along a": 12.4, "along c": 84.5, "mean": 17.3}}, "at_295_K": {"mean_free_path_nm": {"along a": 41.7, "along c": 23.1}, "current_weighted_mean_free_path_nm": {"along a": 45.2, "along c": 33.7}}, "on_the_0_K_Fermi_surface": {"electron_phonon_coupling": 0.346, "transport_coupling": {"along a": 0.364, "along c": 0.368}, "log_mean_phonon_meV": 95.5, "squared_plasma_energy_eV2": {"along a": 48.3, "along c": 7.8}}}, "PBEsol": {"resistivity_uohm_cm": {"295 K": {"along a": 2.46, "along c": 18.5, "mean": 3.47}, "373 K": {"along a": 3.86, "along c": 27.9, "mean": 5.41}, "673 K": {"along a": 12.3, "along c": 79.3, "mean": 17.2}}, "at_295_K": {"mean_free_path_nm": {"along a": 38.4, "along c": 20.4}, "current_weighted_mean_free_path_nm": {"along a": 41.3, "along c": 30.6}}, "on_the_0_K_Fermi_surface": {"electron_phonon_coupling": 0.32, "transport_coupling": {"along a": 0.332, "along c": 0.347}, "log_mean_phonon_meV": 87.5, "squared_plasma_energy_eV2": {"along a": 45.6, "along c": 8.12}}}, "RPBE": {"resistivity_uohm_cm": {"295 K": {"along a": 3.04, "along c": 30.4, "mean": 4.34}, "373 K": {"along a": 4.83, "along c": 47.9, "mean": 6.9}, "673 K": {"along a": 15.8, "along c": 149.0, "mean": 22.4}}, "at_295_K": {"mean_free_path_nm": {"along a": 30.5, "along c": 18.3}, "current_weighted_mean_free_path_nm": {"along a": 33.3, "along c": 25.2}}, "on_the_0_K_Fermi_surface": {"electron_phonon_coupling": 0.38, "transport_coupling": {"along a": 0.4, "along c": 0.388}, "log_mean_phonon_meV": 87.6, "squared_plasma_energy_eV2": {"along a": 43.7, "along c": 4.79}}}}, "mean_resistivity_at_295_K": {"range_across_methods_as_percent_of_their_mean": 32.0, "over_copper's_in_the_same_functional": {"r²SCAN": 1.91, "PBEsol": 2.14, "RPBE": 2.32}}, "convergence_in_r²SCAN_at_295_K": {"meshes": {"electrons": [16, 16, 16], "phonons": [4, 4, 4], "scattering": [16, 16, 16]}, "compared_with": "only a scattering mesh of half the divisions", "largest_change_of_the_resistivity_along_an_axis_percent": -0.2}, "run_times": ["r²SCAN relaxation of the crystal, with a search for lower electronic states, in the DFT code (7 atoms): 19 s on 32 vCPUs (AMD EPYC).", "PBEsol relaxation of the crystal, with a search for lower electronic states, in the DFT code (7 atoms): 43 s on 32 vCPUs (Intel Xeon).", "RPBE relaxation of the crystal, with a search for lower electronic states, in the DFT code (7 atoms): 19 s on 32 vCPUs (AMD EPYC).", "r²SCAN phonons and phonon-limited resistivity, in the DFT code, 2 runs (7 atoms): 50 to 58 s each on one H100.", "PBEsol phonons and phonon-limited resistivity, in the DFT code, 2 runs (7 atoms): 37 to 65 s each on one H100.", "RPBE phonons and phonon-limited resistivity, in the DFT code, 2 runs (7 atoms): 53 to 60 s each on one H100."]}